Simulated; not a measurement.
{"series": "Ti(N(CH3)2)2Cl2* → Ti(N(CH3)2)2Cl* + Cl* on Al₃Ti(110)", "what_changes": "the layer that covers the face", "about": "These values are gathered from the members' own records, and the series may have further members that aren't given here. A pair of members is compared in the methods that have both. The methods disagree on it if two put it in opposite orders, each by more than any stated margin, and it's otherwise too close to tell if one is within that margin. Signs are counted likewise. A percentage is null where the mean size is within the margin. Agreement between methods doesn't show that they're right.", "quantities": [{"quantity": "the top above the free molecule, in eV", "methods_and_checks": ["Plane-wave PAW DFT. rev-vdW-DF2 made the structures and vibrations, from starts that learned potentials proposed, and r²SCAN+rVV10, optB88-vdW and RPBE are single points on those structures. optB88-vdW is close kin to rev-vdW-DF2, so their agreement shows little. RPBE has no dispersion, so it binds large fragments too weakly, to the slab and to each other. A star marks what is adsorbed. Energies are electronic, with no zero-point energy unless they say so. PET-MAD ran with D3 dispersion. A covered cell keeps its whole layer, and no barrier to getting through that is counted. Against 15 barriers of small molecules on Ru, Rh, Ir and NiAl, derived from measurements (three are those of functionals that match molecular beams, one of them RPBE), the mean absolute error was 0.41 eV (46% of the mean size) in rev-vdW-DF2, 0.50 (55%) in r²SCAN+rVV10, 0.35 (39%) in optB88-vdW and 0.16 (18%) in RPBE. On average rev-vdW-DF2 put the 7 from the gas 0.56 eV (77%) too low, the 5 splittings on the surface 0.29 eV (31%) too low and the 3 recombinations 0.28 eV (22%) too high. In rev-vdW-DF2, 29 differences between them of over 0.2 eV (0.87 on average) were 58% off, and 86% had the right sign. So rev-vdW-DF2 missed our pass mark (0.2 eV and 25%, with differences under 50% off and 85% right in sign). RPBE met it. Trends between faces are barely tested. No measured case had a halogen, a precursor or a large ligand, or was on Mo or a silicide. That check is of clean faces. Among spectators only two values were checked, water's binding among O on Ru and CO's barrier to burning among O on Rh (with 0.44 of a layer, against the measured 0.5), and the mean absolute error was 0.18 eV (20% of the mean size) in rev-vdW-DF2, 0.33 (37%) in r²SCAN+rVV10, 0.18 (21%) in optB88-vdW and 0.27 (30%) in RPBE. These are too few for a pass."], "members": [{"member": "none", "rev-vdW-DF2": -1.65, "r²SCAN+rVV10": -1.81, "optB88-vdW": -1.71, "RPBE": 0.23}, {"member": "CH3CH(CH2)CH3*, 4 in the cell, or 2.9 a nm² (CH3CH(CH2)CH3 is isobutyl, C4H9)", "note": "Its own record lists doubts. ", "rev-vdW-DF2": -0.38, "r²SCAN+rVV10": -0.6, "optB88-vdW": -0.59, "RPBE": 2.72}, {"member": "N(CH3)2*, 4 in the cell, or 2.9 a nm²", "note": "Its own record lists doubts. ", "rev-vdW-DF2": -0.07, "r²SCAN+rVV10": -0.27, "optB88-vdW": -0.27, "RPBE": 2.97}, {"member": "C2H5*, 7 in the cell, or 5.0 a nm²", "note": "On the lowest proposed path DFT couldn't converge this step's saddle, so the barrier is only an estimate, which may be too high or too low. Its own record lists doubts.", "rev-vdW-DF2": 0.42, "r²SCAN+rVV10": 0.17, "RPBE": 2.43}, {"member": "CH3*, 10 in the cell, or 7.1 a nm²", "note": "On the lowest proposed path DFT couldn't converge this step's saddle, so the barrier is only an estimate, which may be too high or too low. Its own record lists doubts. ", "r²SCAN+rVV10": 0.11, "optB88-vdW": 0.1, "RPBE": 1.97}, {"member": "C*, 12 in the cell, or 8.6 a nm²", "note": "Its own record lists doubts. ", "rev-vdW-DF2": -3.01, "r²SCAN+rVV10": -3.59, "optB88-vdW": -3.15, "RPBE": -1.24}, {"member": "Cl*, 12 in the cell, or 8.6 a nm²", "note": "On the lowest proposed path DFT couldn't converge this step's saddle, so the barrier is only an estimate, which may be too high or too low. Its own record lists doubts. ", "r²SCAN+rVV10": 0.9, "optB88-vdW": 0.82, "RPBE": 2.26}, {"member": "Al*, 24 in the cell, or 17.1 a nm²", "note": "Its own record lists doubts.", "r²SCAN+rVV10": -0.36, "optB88-vdW": -0.65, "RPBE": 0.84}, {"member": "H*, 24 in the cell, or 17.1 a nm²", "note": "Its own record lists doubts. ", "rev-vdW-DF2": -0.77, "r²SCAN+rVV10": -0.79, "optB88-vdW": -0.97, "RPBE": 0.42}, {"member": "Ti*, 25 in the cell, or 17.9 a nm²", "note": "Its own record lists doubts. ", "rev-vdW-DF2": -5.77, "r²SCAN+rVV10": -6.29, "optB88-vdW": -5.74, "RPBE": -3.28}]}]}